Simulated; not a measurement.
{"series": "Ions by the loss of Cl from SiClₙBr, in the gas", "what_changes": "the number of Cl ligands, n", "about": "These values are gathered from the members' own records, and the series may have further members that aren't given here. A pair of members is compared in the methods that have both. The methods disagree on it if two put it in opposite orders, each by more than any stated margin, and it's otherwise too close to tell if one is within that margin. Signs are counted likewise. A percentage is null where the mean size is within the margin. Agreement between methods doesn't show that they're right.", "quantities": [{"quantity": "the threshold at 0 K of dissociative attachment, with the electron on what is lost, in eV", "methods_and_checks": ["A threshold is the least energy that an electron has to bring for the parts at rest, with no barrier or resonance calculated, and a negative one means that the step gives out energy. Single points in PySCF, in a triple-zeta basis with diffuse functions (quadruple zeta for CCSD(T)), on ωB97X-D3(BJ) structures, with a shared spin–orbit shift and, unless the value is vertical, zero-point energy. A member may never have been made. Each ion has the lowest form that any start reached. Other isomers weren't searched for, and may lie lower. Thresholds of attachment aren't checked against measurements."], "members": [{"member": "e⁻ + SiClBr → SiBr + Cl⁻", "ωB97M-V": 0.9, "PBE0-D3(BJ)": 0.83, "r²SCAN-D4": 0.81, "B2GP-PLYP-D3(BJ)": 0.82, "CCSD(T)": 0.82}, {"member": "e⁻ + SiCl2Br → SiClBr + Cl⁻", "ωB97M-V": -0.85, "PBE0-D3(BJ)": -0.52, "r²SCAN-D4": -0.43, "B2GP-PLYP-D3(BJ)": -0.66, "CCSD(T)": -0.73}, {"member": "e⁻ + SiCl3Br → SiCl2Br + Cl⁻", "ωB97M-V": 1.09, "PBE0-D3(BJ)": 0.97, "r²SCAN-D4": 0.9, "B2GP-PLYP-D3(BJ)": 1.02, "CCSD(T)": 1.1}], "agreement": {"margin": 0.05, "all methods": {"on_each_member's_sign": {"agree": 3, "disagree": 0}, "on_each_pair's_order": {"agree": 3, "disagree": 0}}, "PBE0-D3(BJ) against ωB97M-V": {"on_each_member's_sign": {"agree": 3, "disagree": 0}, "on_each_pair's_order": {"agree": 3, "disagree": 0}, "mean_difference": 0.0467, "mean_absolute_difference_as_percent_of_the_mean_size": 18.3, "mean_absolute_difference_in_changes_between_members_as_percent_of_their_mean_size": 23.2}, "r²SCAN-D4 against ωB97M-V": {"on_each_member's_sign": {"agree": 3, "disagree": 0}, "on_each_pair's_order": {"agree": 3, "disagree": 0}, "mean_difference": 0.0467, "mean_absolute_difference_as_percent_of_the_mean_size": 24.6, "mean_absolute_difference_in_changes_between_members_as_percent_of_their_mean_size": 31.4}, "B2GP-PLYP-D3(BJ) against ωB97M-V": {"on_each_member's_sign": {"agree": 3, "disagree": 0}, "on_each_pair's_order": {"agree": 3, "disagree": 0}, "mean_difference": 0.0133, "mean_absolute_difference_as_percent_of_the_mean_size": 12.0, "mean_absolute_difference_in_changes_between_members_as_percent_of_their_mean_size": 13.9}, "CCSD(T) against ωB97M-V": {"on_each_member's_sign": {"agree": 3, "disagree": 0}, "on_each_pair's_order": {"agree": 3, "disagree": 0}, "mean_difference": 0.0167, "mean_absolute_difference_as_percent_of_the_mean_size": 7.4, "mean_absolute_difference_in_changes_between_members_as_percent_of_their_mean_size": 10.3}}}, {"quantity": "the threshold at 0 K of dissociative ionisation, in eV", "methods_and_checks": ["A threshold is the least energy that an electron has to bring for the parts at rest, with no barrier or resonance calculated, and a negative one means that the step gives out energy. Single points in PySCF, in a triple-zeta basis with diffuse functions (quadruple zeta for CCSD(T)), on ωB97X-D3(BJ) structures, with a shared spin–orbit shift and, unless the value is vertical, zero-point energy. A member may never have been made. Each ion has the lowest form that any start reached. Other isomers weren't searched for, and may lie lower. The check that follows covers only the members that are marked as within it. On 16 measured thresholds of dissociative ionisation (of halomethanes, three hydrides and three carbonyls), ωB97M-V is off by a mean of 0.25 eV (2.1%), which passes the limit of 3% that was set beforehand, as do its trends."], "members": [{"member": "e⁻ + SiClBr → SiBr⁺ + Cl + 2 e⁻", "ωB97M-V": 11.59, "PBE0-D3(BJ)": 11.74, "r²SCAN-D4": 11.8, "B2GP-PLYP-D3(BJ)": 11.56, "CCSD(T)": 11.61}, {"member": "e⁻ + SiCl2Br → SiClBr⁺ + Cl + 2 e⁻", "ωB97M-V": 12.17, "PBE0-D3(BJ)": 12.27, "r²SCAN-D4": 12.29, "B2GP-PLYP-D3(BJ)": 12.16, "CCSD(T)": 12.22}, {"member": "e⁻ + SiCl3Br → SiCl2Br⁺ + Cl + 2 e⁻", "ωB97M-V": 12.35, "PBE0-D3(BJ)": 12.35, "r²SCAN-D4": 12.35, "B2GP-PLYP-D3(BJ)": 12.27, "CCSD(T)": 12.36}], "agreement": {"margin": 0.05, "all methods": {"on_each_member's_sign": {"agree": 3, "disagree": 0}, "on_each_pair's_order": {"agree": 3, "disagree": 0}}, "PBE0-D3(BJ) against ωB97M-V": {"on_each_member's_sign": {"agree": 3, "disagree": 0}, "on_each_pair's_order": {"agree": 3, "disagree": 0}, "mean_difference": 0.0833, "mean_absolute_difference_as_percent_of_the_mean_size": 0.7, "mean_absolute_difference_in_changes_between_members_as_percent_of_their_mean_size": 19.7}, "r²SCAN-D4 against ωB97M-V": {"on_each_member's_sign": {"agree": 3, "disagree": 0}, "on_each_pair's_order": {"agree": 3, "disagree": 0}, "mean_difference": 0.11, "mean_absolute_difference_as_percent_of_the_mean_size": 0.9, "mean_absolute_difference_in_changes_between_members_as_percent_of_their_mean_size": 27.6}, "B2GP-PLYP-D3(BJ) against ωB97M-V": {"on_each_member's_sign": {"agree": 3, "disagree": 0}, "on_each_pair's_order": {"agree": 3, "disagree": 0}, "mean_difference": -0.04, "mean_absolute_difference_as_percent_of_the_mean_size": 0.3, "mean_absolute_difference_in_changes_between_members_as_percent_of_their_mean_size": 9.2}, "CCSD(T) against ωB97M-V": {"on_each_member's_sign": {"agree": 3, "disagree": 0}, "on_each_pair's_order": {"agree": 3, "disagree": 0}, "mean_difference": 0.0267, "mean_absolute_difference_as_percent_of_the_mean_size": 0.2, "mean_absolute_difference_in_changes_between_members_as_percent_of_their_mean_size": 5.3}}}, {"quantity": "the threshold at 0 K of dissociative attachment, with the electron on what remains, in eV", "methods_and_checks": ["A threshold is the least energy that an electron has to bring for the parts at rest, with no barrier or resonance calculated, and a negative one means that the step gives out energy. Single points in PySCF, in a triple-zeta basis with diffuse functions (quadruple zeta for CCSD(T)), on ωB97X-D3(BJ) structures, with a shared spin–orbit shift and, unless the value is vertical, zero-point energy. A member may never have been made. Each ion has the lowest form that any start reached. Other isomers weren't searched for, and may lie lower. Thresholds of attachment aren't checked against measurements."], "members": [{"member": "e⁻ + SiClBr → SiBr⁻ + Cl", "ωB97M-V": 3.25, "PBE0-D3(BJ)": 2.94, "r²SCAN-D4": 2.9, "B2GP-PLYP-D3(BJ)": 3.04, "CCSD(T)": 2.99}, {"member": "e⁻ + SiCl2Br → SiClBr⁻ + Cl", "ωB97M-V": 1.51, "PBE0-D3(BJ)": 1.57, "r²SCAN-D4": 1.67, "B2GP-PLYP-D3(BJ)": 1.55, "CCSD(T)": 1.48}, {"member": "e⁻ + SiCl3Br → SiCl2Br⁻ + Cl", "ωB97M-V": 1.58, "PBE0-D3(BJ)": 1.62, "r²SCAN-D4": 1.7, "B2GP-PLYP-D3(BJ)": 1.61, "CCSD(T)": 1.62}], "agreement": {"margin": 0.05, "all methods": {"on_each_member's_sign": {"agree": 3, "disagree": 0}, "on_each_pair's_order": {"agree": 2, "disagree": 0, "too_close_to_tell": 1}}, "PBE0-D3(BJ) against ωB97M-V": {"on_each_member's_sign": {"agree": 3, "disagree": 0}, "on_each_pair's_order": {"agree": 2, "disagree": 0, "too_close_to_tell": 1}, "mean_difference": -0.07, "mean_absolute_difference_as_percent_of_the_mean_size": 6.5, "mean_absolute_difference_in_changes_between_members_as_percent_of_their_mean_size": 21.3}, "r²SCAN-D4 against ωB97M-V": {"on_each_member's_sign": {"agree": 3, "disagree": 0}, "on_each_pair's_order": {"agree": 2, "disagree": 0, "too_close_to_tell": 1}, "mean_difference": -0.0233, "mean_absolute_difference_as_percent_of_the_mean_size": 9.9, "mean_absolute_difference_in_changes_between_members_as_percent_of_their_mean_size": 29.3}, "B2GP-PLYP-D3(BJ) against ωB97M-V": {"on_each_member's_sign": {"agree": 3, "disagree": 0}, "on_each_pair's_order": {"agree": 3, "disagree": 0}, "mean_difference": -0.0467, "mean_absolute_difference_as_percent_of_the_mean_size": 4.4, "mean_absolute_difference_in_changes_between_members_as_percent_of_their_mean_size": 14.4}, "CCSD(T) against ωB97M-V": {"on_each_member's_sign": {"agree": 3, "disagree": 0}, "on_each_pair's_order": {"agree": 3, "disagree": 0}, "mean_difference": -0.0833, "mean_absolute_difference_as_percent_of_the_mean_size": 5.2, "mean_absolute_difference_in_changes_between_members_as_percent_of_their_mean_size": 17.2}}}]}